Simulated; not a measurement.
{"material": "amorphous Si₆₅N₂₅H₁₀ at 2.243 g/cm³", "nominal_atomic_percent": {"H": 10.0, "N": 25.0, "Si": 65.0}, "how_its_cells_were_made": "Learned potentials (NEPs) cooled 6 melts of about 108 atoms (starting temperature 3100 to 3500 K) at 6.8 to 27 K/ps, at the stated density. Of several coolings of each, the amorphous one of lowest energy was annealed by the learned potential PET-MAD. The amorphous ones were 6 from NEP89. VASP, in r²SCAN+rVV10 without spin, then relaxed each glass's atoms at 0 K. Springs hindered gas molecules from forming while it was hot. The density is an input. So fast a quench leaves far more dangling bonds than a real film has, and the composition may really crystallise or unmix.", "cell": "Number 1 of 6. One cell's values scatter about the glass's.", "atoms_in_the_cell": {"H": 11, "N": 27, "Si": 70}, "structure": {"method": "A learned potential's quench, last relaxed in r²SCAN+rVV10 by our DFT code.", "cubic_cell_side_angstrom": 12.036, "positions_angstrom": {"H": [[6.67, 6.12, 6.92], [11.64, 3.73, 3.25], [2.25, 5.53, 7.49], [0.49, 5.97, 9.03], [5.9, 4.07, 11.77], [8.09, 3.63, 6.47], [10.92, 4.77, 8.08], [4.42, 0.62, 6.06], [2.05, 0.06, 5.68], [5.93, 10.82, 6.0], [3.54, 8.82, 6.84]], "N": [[1.68, 10.4, 9.93], [8.46, 1.05, 6.23], [10.64, 3.01, 10.01], [5.18, 6.9, 10.9], [1.05, 3.48, 8.7], [6.49, 9.46, 11.24], [2.23, 11.56, 0.4], [3.67, 2.28, 8.59], [3.73, 9.32, 11.75], [4.79, 4.27, 6.56], [2.6, 6.83, 4.91], [3.29, 2.73, 4.74], [5.39, 4.44, 9.23], [8.52, 1.43, 8.96], [7.99, 3.95, 10.13], [10.78, 2.31, 7.3], [2.89, 5.43, 9.96], [6.23, 2.12, 7.59], [3.97, 11.84, 10.11], [5.92, 1.94, 10.21], [8.8, 1.83, 11.76], [4.4, 6.74, 8.12], [1.3, 0.65, 8.06], [6.33, 2.65, 4.8], [4.79, 5.07, 3.9], [4.64, 9.27, 9.18], [6.46, 11.5, 9.05]], "Si": [[11.34, 3.41, 8.51], [4.98, 3.28, 7.97], [3.27, 10.19, 4.44], [4.3, 2.54, 1.61], [10.29, 9.21, 11.99], [0.52, 6.33, 1.92], [7.28, 2.39, 6.26], [10.69, 4.22, 11.33], [4.83, 3.62, 4.93], [3.58, 8.27, 8.22], [7.99, 0.33, 0.16], [9.72, 7.38, 9.15], [0.73, 11.85, 9.54], [6.83, 8.88, 0.84], [1.7, 8.42, 5.01], [8.99, 2.52, 10.19], [2.84, 2.59, 11.79], [6.44, 10.41, 2.58], [9.6, 8.53, 3.84], [9.81, 11.22, 1.27], [4.81, 10.97, 8.78], [1.18, 0.83, 11.76], [2.07, 2.23, 7.96], [10.73, 11.05, 8.54], [0.22, 5.81, 11.72], [0.16, 9.53, 7.14], [10.33, 7.84, 6.63], [8.11, 5.83, 0.87], [0.89, 11.76, 6.58], [2.15, 10.84, 2.05], [2.95, 10.75, 11.07], [9.31, 9.66, 9.87], [11.42, 0.96, 1.26], [4.36, 6.66, 4.64], [9.0, 0.62, 4.6], [1.13, 4.38, 3.01], [6.23, 0.8, 1.84], [11.43, 0.47, 4.83], [11.52, 2.6, 5.7], [1.35, 8.87, 9.12], [5.19, 6.02, 6.75], [8.94, 7.94, 1.49], [2.38, 4.96, 11.56], [5.03, 8.67, 10.76], [9.88, 2.68, 0.86], [6.33, 3.63, 10.42], [3.34, 8.77, 1.36], [6.8, 1.16, 8.91], [4.52, 5.88, 9.61], [2.81, 6.39, 1.38], [11.72, 7.78, 10.52], [10.45, 4.24, 4.27], [7.35, 10.77, 10.42], [2.58, 2.36, 3.19], [8.7, 10.66, 3.37], [11.86, 7.88, 3.59], [4.53, 5.02, 2.15], [5.85, 6.59, 0.56], [4.17, 1.55, 10.14], [1.97, 3.24, 5.85], [8.71, 3.94, 2.49], [1.68, 5.12, 8.78], [9.58, 1.02, 7.62], [11.37, 6.22, 5.23], [1.53, 5.42, 5.13], [7.38, 2.16, 3.43], [0.86, 0.6, 3.01], [8.83, 5.43, 10.66], [4.77, 8.79, 3.34], [4.51, 11.2, 6.32]]}}, "density": {"method": "It's an input.", "g_per_cm3": 2.24}, "pressure": {"method": "The static pressure at that density, in r²SCAN+rVV10 by our DFT code.", "known_error": "It was within 1.5 GPa of VASP's in 19 films. It depends on the quench, and isn't a prediction of a deposited film's stress.", "gpa": -4.2}, "thermal_conductivity": {"method": "Calculated by the harmonic theory of Allen and Feldman, in r²SCAN+rVV10 without spin, by our plane-wave PAW DFT code. That relaxed the cell's atoms again at its volume, to 0.003 eV/Å, and found its force constants by perturbation theory, at 500 eV and the k-point (¼, ¼, ¼). They were interpolated to 4×4×4 wavevectors. The long-ranged forces of the Born charges are left out in this cell, where the filled and empty levels at that k-point, which may be a defect's, lie within 0.5 eV, and the levels there are smeared by 0.05 eV. A mode's diffusivity sums its couplings to the others by the heat flux, and we gave that sum's delta function a Gaussian's standard deviation of 1.2 meV, which is four spacings of the lower half of the modes. The modes have Bose–Einstein statistics, and the structure is frozen at every temperature. Anharmonicity, the long free paths of sound waves, any electrons' heat and a film's interfaces are left out.", "known_error": "It failed its check, and can read far too low. For 17 films of silicon nitride, silicon and carbon at room temperature, it gave a median 0.7 of the measured value, and 0.4 to 1.0 for eight in ten. It told them apart no better than one constant does. Hydrogenated silicon came out at a third of the measured value, and a bulk diamond-like carbon at under a tenth. Three carbon films read 0.8 to 1.5 at room temperature, and 0.4 to 0.9 at 100 K.", "cautions": ["Some of these results are doubtful; see the notes after them."], "at_300_k_w_per_m_k": 0.701, "along_x_y_and_z_at_300_k_w_per_m_k": [0.689, 0.755, 0.658], "by_temperature_w_per_m_k": {"100 K": 0.375, "150 K": 0.521, "200 K": 0.609, "250 K": 0.664, "300 K": 0.701, "400 K": 0.743, "500 K": 0.766, "600 K": 0.78}, "notes_on_the_results": {"cautions": ["In this cell, halving or doubling the Gaussian changes the value at 100 K by 11%."]}}, "run_times": ["r²SCAN+rVV10 relaxation, perturbation theory and Allen–Feldman sums in our DFT code (108 atoms): 734 s on 16 vCPUs (AMD EPYC)."]}